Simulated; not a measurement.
{"molecule": "Ti(CH2tBu)Cl3", "what": "The cross section and rate for the ionisation of trichloro(neopentyl)titanium by electrons, with its polarisability, in the gas", "formula": "C5H11Cl3Ti", "ligands": {"CH2tBu": "neopentyl"}, "about": "Each species is calculated as one molecule in vacuum, in its lowest form found. Molecules are chosen to fill series, and some have never been made.", "series": ["The ions of M(CH2tBu)Cl3, in the gas", "The ions of TiCl3X, in the gas"], "method": {"structure": "The lowest form found of the neutral, a singlet, from starts that the learned potential OrbMol-v2 proposed. It was relaxed in ωB97X-D3(BJ), in PySCF.", "cross_section": "The binary-encounter-Bethe (BEB) model of Kim and Rudd (Phys. Rev. A 50, 3954), a formula with no fitted constant, on the binding and kinetic energies of Hartree–Fock orbitals from PySCF 2.15.1. Those are in def2-TZVP. The level with the largest share (97%) of the orbital that ωB97X-D3(BJ)'s ion lacks is moved to ωB97M-V's vertical ionisation energy, as is any that lies above that, and the others keep Hartree–Fock's energies, which are often too deep. The rates depend strongly on those levels, so they're rougher than the peak. It's the total over all the ions that a collision gives, but leaves out excitation followed by autoionisation. Orbitals of like energies are listed together. Atoms beyond Ne have that basis uncontracted, and SBKJC core potentials, after Huo and Kim (Chem. Phys. Lett. 319, 576). Ionisation from those cores is left out.", "on_G₀W₀'s_levels": "The same sum, on ωB97X-D3(BJ)'s orbitals in that basis, with their binding energies from PySCF's G₀W₀ (density-fitted, by analytic continuation), and with no level moved. Each estimates a band of the photoelectron spectrum, without spin–orbit coupling, though beyond about 20 eV a real band often breaks up into satellites. Levels that DFT puts deeper than 40 eV only keep DFT's energies, and are marked so. A level's make-up is Löwdin's, in the free atoms' orbitals.", "dipole_and_polarisability": "ωB97M-V without its VV10 term, in PySCF, with all electrons in x2c-TZVPPall and diffuse functions. The polarisability is the electronic part alone, from the dipole in small static fields."}, "checks_against_measurements": ["On 1 measured peak cross section of a transition metal's compound, BEB on Hartree–Fock's levels is off by 0.30 Å² (2.0%), but that is too few to judge. BEB on G₀W₀'s levels is off by 9.7%.", "The rates, and the cross sections away from the peak, aren't checked.", "On 23 measured first photoelectron bands of transition metals' compounds (mostly closed shells), G₀W₀ is off by a mean of 0.25 eV (2.6%) and at most 0.7 eV, which passes the limit of 5% that was set beforehand. Their deeper levels aren't checked.", "On 16 measured polarisabilities (of hydrides, halides, three metallocenes and OsO4), ωB97M-V is off by a mean of 0.31 Å³ (3.6%), which passes the limit of 6% that was set beforehand, as do its trends. It had no case like this one, so this counts as unchecked."], "vertical_ionisation_energy_eV": {"ωB97M-V": 9.9, "PBE0-D3(BJ)": 9.64, "r²SCAN-D4": 9.43, "B2GP-PLYP-D3(BJ)": 9.7}, "Hartree–Fock_orbitals_[binding_eV,kinetic_eV,electrons]": [[11.5, 47.2, 2, "moved to the ionisation energy"], [12.4, 24.3, 2], [12.6, 28.2, 4], [13.1, 29.1, 4], [13.3, 30.3, 2], [13.6, 24.1, 4], [13.8, 28.0, 2], [14.2, 31.2, 4], [14.4, 28.0, 4], [14.8, 27.3, 2], [15.2, 26.5, 2], [15.8, 25.5, 2], [16.7, 26.4, 2], [17.3, 25.2, 4], [20.4, 34.9, 2], [25.6, 35.0, 6], [29.4, 16.2, 6], [30.6, 34.2, 2], [53.8, 66.2, 6], [84.2, 37.6, 2], [305.8, 435.9, 10]], "BEB_cross_section_Å²": {"10 eV": 0.0103, "12 eV": 0.227, "15 eV": 2.0, "20 eV": 7.72, "30 eV": 15.9, "50 eV": 22.9, "70 eV": 24.4, "100 eV": 23.8, "200 eV": 18.9, "500 eV": 11.1, "1000 eV": 6.71}, "its_peak": {"eV": 76, "Å²": 24.4}, "BEB_rate_coefficient_for_Maxwellian_electrons_m³_per_s": {"kT = 2 eV": {"value": 3e-16, "with_the_methods'_highest_and_lowest_ionisation_energies": [3e-16, 3.4e-16]}, "kT = 3 eV": {"value": 3.2e-15, "with_the_methods'_highest_and_lowest_ionisation_energies": [3.2e-15, 3.4e-15]}, "kT = 5 eV": {"value": 2.6e-14, "with_the_methods'_highest_and_lowest_ionisation_energies": [2.6e-14, 2.7e-14]}, "kT = 10 eV": {"value": 1.5e-13, "with_the_methods'_highest_and_lowest_ionisation_energies": [1.5e-13, 1.6e-13]}}, "on_G₀W₀'s_levels": {"G₀W₀_levels_[binding_eV,kinetic_eV,electrons,make-up]": [[10.2, 50.3, 2, "61% C 2p, 20% Ti 3d"], [11.5, 24.9, 2, "96% Cl 3p"], [11.7, 30.1, 4, "54% Cl 3p, 32% C 2p"], [12.1, 30.0, 2, "41% C 2p, 38% Cl 3p"], [12.2, 29.6, 4, "42% Cl 3p, 40% C 2p"], [12.6, 26.6, 6, "69% Cl 3p"], [13.1, 33.2, 4, "66% Cl 3p"], [13.4, 28.6, 2, "49% C 2p, 37% H 1s"], [13.4, 29.7, 4, "57% Cl 3p"], [14.2, 26.9, 2, "60% C 2p, 32% H 1s"], [14.6, 26.0, 2, "59% C 2p, 33% H 1s"], [15.4, 27.0, 2, "68% C 2p, 25% H 1s"], [15.9, 25.8, 4, "66% C 2p, 26% H 1s"], [18.2, 35.8, 2, "40% C 2p, 30% H 1s"], [22.3, 35.9, 4, "48% C 2s, 30% H 1s"], [22.5, 35.3, 2, "47% C 2s, 32% H 1s"], [24.5, 16.5, 6, "90% Cl 3s"], [26.1, 34.5, 2, "64% C 2s"], [46.2, 65.2, 6, "98% Ti 3p", "DFT's"], [71.5, 37.0, 2, "97% Ti 3s", "DFT's"], [279.8, 435.5, 10, "99% C 1s", "DFT's"]], "BEB_cross_section_Å²": {"12 eV": 0.281, "15 eV": 3.45, "20 eV": 10.2, "30 eV": 19.4, "50 eV": 26.7, "70 eV": 28.0, "100 eV": 27.1, "200 eV": 21.2, "500 eV": 12.3, "1000 eV": 7.44}, "its_peak": {"eV": 72, "Å²": 28.0}, "BEB_rate_coefficient_for_Maxwellian_electrons_m³_per_s": {"kT = 2 eV": 4.6e-16, "kT = 3 eV": 4.6e-15, "kT = 5 eV": 3.4e-14, "kT = 10 eV": 1.9e-13}, "agreement": "Its first level, at 10.16 eV, is 3% above ωB97M-V's vertical ionisation energy. Its peak is 15% above that on Hartree–Fock's levels, and its rate at kT = 3 eV is 43% above theirs."}, "in_ωB97M-V": {"dipole_moment_D": 2.48, "mean_polarisability_Å³": 21.2}, "atoms_in_ωB97X-D3(BJ)_Å": "Ti 0.000 0.000 0.000; C -2.748 1.921 2.848; C -1.340 1.451 2.437; C -0.329 2.562 2.753; C -0.982 0.182 3.226; C -1.355 1.167 0.923; H -3.498 1.135 2.664; H -2.774 2.172 3.921; H -3.046 2.818 2.281; H -0.581 3.490 2.215; H 0.693 2.270 2.473; H -0.334 2.786 3.832; H -1.035 0.377 4.309; H -1.671 -0.644 2.994; H 0.044 -0.157 3.002; H -2.257 0.592 0.621; H -1.351 2.098 0.325; Cl 1.991 0.604 0.638; Cl -0.344 0.406 -2.115; Cl -0.479 -2.064 0.513", "run_times": ["ωB97X-D3(BJ) relaxations of a neutral species, with its vibrations, and its single points in four functionals and with spin–orbit coupling, and its ions at that structure, its Hartree–Fock orbitals and its dipole in small fields, in PySCF (20 atoms): 2,909 s on 8 vCPUs (AMD EPYC).", "ωB97X-D3(BJ) single points of a neutral and its cation, with the neutral's Hartree–Fock orbitals and G0W0 levels, in PySCF (20 atoms): 307 s on 8 vCPUs (Intel Xeon)."]}